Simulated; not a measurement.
{"formula": "Hf6Co2Pt", "space_group": "Immm", "property": "Bader charges", "method": {"name": "r²SCAN, with Bader's analysis of the density", "program": "our DFT code", "known_error": "In our tests on over 100 crystals, our DFT code's and VASP's mean charges of an element differed by 0.01 e in the median, and by about 0.3 e at most, in perchlorates, where our DFT code's match a calculation with all the electrons."}, "notes": ["Sites are numbered by element in the order of the structure's list, and are given only where an element's atoms differ by 0.05 e or more.", "A Bader charge is not an oxidation state: in a salt it's usually smaller, and in an alloy it also counts how the atoms share the space.", "Our own script averages the atoms' charges, and gives any maximum of the density on a bond between two like atoms of a non-metal or metalloid to those atoms.", "Electrons between the atoms, as in an electride, count as an atom's unless the density has a maximum there.", "The values leave out spin–orbit coupling.", "The remaining notes are on the crystal's structure and ground state.", "r²SCAN puts the magnetic metals Cr, Fe and Co too low in energy beside many of their compounds, so one that has been made can seem unstable, most of all where that element is among its competing phases."], "structure": {"cell": {"a": 8.318, "b": 8.468, "c": 9.501}, "sites": [["Hf", "8l", 0, 0.3031, 0.2318], ["Hf", "8m", 0.1942, 0, 0.1681], ["Hf", "8n", 0.3017, 0.3129, 0], ["Co", "4g", 0, 0.1597, 0], ["Co", "4i", 0, 0, 0.3678], ["Pt", "2b", 0, 0.5, 0.5], ["Pt", "2d", 0.5, 0, 0.5]], "relaxed_in": "r²SCAN", "starting_structure": "a calculated one from the Alexandria database"}, "values": {"mean_charges_e": {"Hf": 1.12, "Co": -2.03, "Pt": -2.66}, "charges_of_unlike_sites_e": {"Hf1": 1.0, "Hf2": 1.08, "Hf3": 1.29, "Co1": -1.86, "Co2": -2.2, "Pt1": -2.93, "Pt2": -2.4}, "mean_basin_volumes_Å3": {"Hf": 16.7, "Co": 19.0, "Pt": 29.2}}, "ground_state": {"method": "r²SCAN", "program": "our DFT code", "energy_above_hull_meV_per_atom": 55, "magnetic_order": "none"}, "run_times": {"this_property": ["Our DFT code, r²SCAN single point with Bader charges (18 atoms, 288 k-points): 70 s on 16 vCPUs (Intel Xeon)."]}}